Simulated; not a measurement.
{"formula": "AlAs", "crystal": "AlAs", "space_group": "F-43m", "property": "how much a point defect lowers the lattice thermal conductivity", "of": {"defect": "Ni between the atoms", "charge": 0, "unpaired_electrons": 0, "masses_amu": {"Ni": 58.7}, "1e20_per_cm3_as_percent_of_the_atoms": 0.23}, "series": ["Defects between the atoms in AlAs, at a charge of 0, as scatterers of heat", "Ni between the atoms in AlAs, at each charge, as a scatterer of heat", "Ni between the atoms in different crystals, at a charge of 0, as a scatterer of heat"], "method": {"programs": "VASP 6.6.1 for the forces, phono3py 4.13 for three-phonon scattering and the Boltzmann equation, FourPhonon 1.3 for four-phonon scattering, and our own scripts for the sum over the three lowest branches, isotope scattering (by Tamura's formula), relaxations, force constants and T-matrix", "steps": ["The defect's spin and starting structure were taken from a separate search of ours in VASP, among several structures. By that search's energies in r²SCAN, set against HSE06's band edges, this is its stable charge for Fermi levels from 0.61 to 2.09 eV above the valence-band top, in a gap of 2.09 eV.", "It was relaxed in r²SCAN in supercells of 64 and 216 sites, and from r²SCAN's structure in HSE06 and in PBEsol in 64, each at that method's own lattice constants. Since one k-point can distort a defect in the small supercell, r²SCAN relaxed it there with 4 symmetric ones, and the force that one alone then leaves was taken out of the other two methods' relaxations. Its distances and stretching constants are given for the large supercell in r²SCAN, and for the small one in the other two.", "In each of those, force constants were calculated for the guest and its first neighbours, and for any far-moved or spin-bearing atoms and their neighbours, by moves of ±0.02 Å, with symmetry used for equivalent atoms. In r²SCAN's small supercell that was done for the nearest 15 atoms, out to about the second neighbours, and every method takes the outer ones' part from there. HSE06 and PBEsol take the change from the small supercell to the large one from r²SCAN. Further out, to about 11 Å, the change in the force constants comes from the defect's strain and the pure crystal's third-order constants.", "Each phonon's rate of scattering is the T-matrix's, which holds to all orders for one defect in an endless crystal (after Mingo and others, 2010). It's averaged over the defect's orientations, multiplied by the concentration, and added to the phonon's other rates. A rate that is given for a frequency is a weighted mean over the phonons within about 12% of it, each scaled to it as the fourth power (or within about 20% and as the square, for the pure crystal's). So near a sharp resonance it can be far from the rate at that very frequency. Mass and bonds interfere, so their separate parts don't add up to the whole. A resonance here is a frequency at which one scattering channel's phase shift rises through an odd multiple of π/2, where that channel scatters as strongly as it can. It may be sharp or very broad, and is counted only if the shift goes on by at least 0.1π before it falls back. The shifts are found with the crystal's spectrum smoothed over about 0.2% of its highest frequency, so a resonance that needs a sharper feature of that spectrum, such as a flat band's edge, isn't counted. In 200 tests on coarser grids of frequencies and wavevectors, 96% gave the same result within 3%. In the others the lowest resonance moved by up to 60%, or was found on only one grid.", "The pure crystal was relaxed in each method, at 0 K and with no thermal expansion. HSE06's was relaxed in r²SCAN with the hybrid's change in the forces and stress added, as found in a supercell of 64 atoms.", "Its harmonic force constants come from moving each atom by ±0.02 Å, in r²SCAN in a supercell of 216 atoms. HSE06's and PBEsol's are those, plus the method's own difference from r²SCAN in 64 atoms. Each supercell has one k-point, away from Γ, and a cutoff of 420 eV. The dipoles' long-range part has VASP's Born charges in PBEsol, and the electronic permittivity in r²SCAN from our DFT code. It's multiplied by 0.99 in HSE06 and 0.89 in PBEsol, as fitted to their distant force constants.", "Its third- and fourth-order constants were fitted to the forces in small, randomly shaken supercells, in r²SCAN and in PBEsol. HSE06 has no fit of its own. It takes r²SCAN's, with the third order multiplied by 1.01, the ratio of the two methods' cubic forces in one shaken supercell.", "The conductivity is the lattice's alone, with three-phonon, four-phonon and natural isotope scattering, and is a mean over directions unless one is named. Relaxation times were summed over a mesh of 29,791 wavevectors, except in the three lowest branches, which our own script summed over 6,000 distinct ones that crowd towards Γ. There the three- and four-phonon rates are interpolated, with the three-phonon ones near Γ calculated on meshes two and four times as fine. For longer waves than were calculated, both are taken to fall as the square of the frequency. What the full solution of the Boltzmann equation adds to the relaxation times' result was taken from a mesh of 9,261 wavevectors, and the tunnelling between branches was added."], "known_error": "This method missed our pass mark against measurements at 300 K. For 11 impurities that give few free carriers, r²SCAN's added thermal resistivity is typically off by a factor of 1.6, either way, where the mark was 1.5. The worst three are off by 2.5 to 3, and the conductivity itself typically by 22%. Of 21 pairs of their samples that differ clearly, 15 are in the right order. A twelfth impurity gave no result. No interstitial is in that check. The change in the force constants is cut off beyond the nearest atoms, in every method alike. Against r²SCAN's own forces for a frozen sound wave, on ten dopants, that put the bonds' part of the scattering off by about 10% in the middle of the acoustic band, and by a typical factor of 1.5 (2.7 at worst) at the lowest frequencies tested, either way. Against published calculations of 12 defects, r²SCAN's added resistivity is within 40% for nine. For three shallow dopants it's about two to four times smaller than theirs, which we haven't explained."}, "results": {"r²SCAN": {"mean_conductivity_at_300_K_W_per_m_K": {"pure": 99.9, "1e17 per cm³": 99.6, "1e18 per cm³": 96.5, "1e19 per cm³": 76.8, "1e20 per cm³": 36.8, "1e21 per cm³": 14.1}, "defects_per_cm3_that_lower_it_by": {"a tenth": 3.3e+18, "half": 4.5e+19}, "with_1e20_defects_per_cm3": {"fall_at_300_K_percent": 63, "added_thermal_resistivity_at_300_K_m_K_per_kW": 17, "conductivity_at_300_K_with_part_of_the_scattering_W_per_m_K": {"the change of the bonds alone, as if the guest had no mass": 50.8}, "other_conductivities_W_per_m_K": {"at 200 K": {"pure": 173, "with_defects": 50.8}, "at 400 K": {"pure": 68.4, "with_defects": 29.6}, "at 600 K": {"pure": 39.9, "with_defects": 21.5}, "with boundaries that limit free paths to 20 nm, at 300 K": {"pure": 9.52, "with_defects": 6.94}, "with boundaries that limit free paths to 100 nm, at 300 K": {"pure": 27.6, "with_defects": 13.9}, "with boundaries that limit free paths to 1000 nm, at 300 K": {"pure": 68.7, "with_defects": 24.3}}, "below_which_half_of_the_heat_is_carried_by_relaxation_times_at_300_K": {"frequency_THz": {"pure": 2.5}, "free_path_nm": {"pure": 350}}, "mean_scattering_rates_of_phonons_at_300_K_per_ns": {"0.5 THz": {"by_the_defects": 0.016, "by_their_bonds_alone": 0.0057, "in_the_pure_crystal": 1.0}, "1 THz": {"by_the_defects": 0.37, "by_their_bonds_alone": 0.12, "in_the_pure_crystal": 3.3}, "1.5 THz": {"by_the_defects": 3.7, "by_their_bonds_alone": 0.95, "in_the_pure_crystal": 4.8}, "2 THz": {"by_the_defects": 52, "by_their_bonds_alone": 7.9, "in_the_pure_crystal": 7.1}, "3 THz": {"by_the_defects": 74, "by_their_bonds_alone": 56, "in_the_pure_crystal": 18}, "4 THz": {"by_the_defects": 77, "by_their_bonds_alone": 43, "in_the_pure_crystal": 54}}}, "lowest_resonance": {"frequency_THz": 1.9}, "the_guest's_neighbours": [{"to": "3 As", "distance_Å": 2.38, "stretching_constant_eV_per_Å2": 3.8}, {"to": "3 Al", "distance_Å": 2.45, "stretching_constant_eV_per_Å2": 2.2}], "principal_stiffnesses_against_moving_that_atom_alone_eV_per_Å2": {"Ni": [1.6, 5.7, 5.7]}}, "HSE06": {"mean_conductivity_at_300_K_W_per_m_K": {"pure": 99.6, "1e17 per cm³": 99.2, "1e18 per cm³": 96.3, "1e19 per cm³": 77.8, "1e20 per cm³": 37.2, "1e21 per cm³": 13.9}, "defects_per_cm3_that_lower_it_by": {"a tenth": 3.6e+18, "half": 4.8e+19}, "with_1e20_defects_per_cm3": {"fall_at_300_K_percent": 63, "added_thermal_resistivity_at_300_K_m_K_per_kW": 17, "conductivity_at_300_K_with_part_of_the_scattering_W_per_m_K": {"the change of the bonds alone, as if the guest had no mass": 52.8}, "other_conductivities_W_per_m_K": {"at 200 K": {"pure": 173, "with_defects": 51.0}, "at 400 K": {"pure": 68.3, "with_defects": 30.1}, "at 600 K": {"pure": 40.2, "with_defects": 22.0}, "with boundaries that limit free paths to 20 nm, at 300 K": {"pure": 9.58, "with_defects": 7.06}, "with boundaries that limit free paths to 100 nm, at 300 K": {"pure": 27.6, "with_defects": 14.3}, "with boundaries that limit free paths to 1000 nm, at 300 K": {"pure": 68.2, "with_defects": 24.9}}, "below_which_half_of_the_heat_is_carried_by_relaxation_times_at_300_K": {"frequency_THz": {"pure": 2.5}, "free_path_nm": {"pure": 360}}, "mean_scattering_rates_of_phonons_at_300_K_per_ns": {"0.5 THz": {"by_the_defects": 0.016, "by_their_bonds_alone": 0.0054, "in_the_pure_crystal": 1.1}, "1 THz": {"by_the_defects": 0.38, "by_their_bonds_alone": 0.11, "in_the_pure_crystal": 3.3}, "1.5 THz": {"by_the_defects": 4.6, "by_their_bonds_alone": 0.9, "in_the_pure_crystal": 4.5}, "2 THz": {"by_the_defects": 28, "by_their_bonds_alone": 7.5, "in_the_pure_crystal": 7.2}, "3 THz": {"by_the_defects": 69, "by_their_bonds_alone": 52, "in_the_pure_crystal": 19}, "4 THz": {"by_the_defects": 73, "by_their_bonds_alone": 39, "in_the_pure_crystal": 46}}}, "lowest_resonance": {"frequency_THz": 1.8}, "the_guest's_neighbours": [{"to": "3 As", "distance_Å": 2.38, "stretching_constant_eV_per_Å2": 3.7}, {"to": "3 Al", "distance_Å": 2.44, "stretching_constant_eV_per_Å2": 2.2}], "principal_stiffnesses_against_moving_that_atom_alone_eV_per_Å2": {"Ni": [1.4, 5.6, 5.6]}}, "PBEsol": {"mean_conductivity_at_300_K_W_per_m_K": {"pure": 70.6, "1e17 per cm³": 70.3, "1e18 per cm³": 67.9, "1e19 per cm³": 55.8, "1e20 per cm³": 28.8, "1e21 per cm³": 11.2}, "defects_per_cm3_that_lower_it_by": {"a tenth": 3.4e+18, "half": 5.8e+19}, "with_1e20_defects_per_cm3": {"fall_at_300_K_percent": 59, "added_thermal_resistivity_at_300_K_m_K_per_kW": 21, "conductivity_at_300_K_with_part_of_the_scattering_W_per_m_K": {"the change of the bonds alone, as if the guest had no mass": 37.2}, "other_conductivities_W_per_m_K": {"at 200 K": {"pure": 122, "with_defects": 39.8}, "at 400 K": {"pure": 48.3, "with_defects": 23.0}, "at 600 K": {"pure": 28.2, "with_defects": 16.4}, "with boundaries that limit free paths to 20 nm, at 300 K": {"pure": 8.2, "with_defects": 5.96}, "with boundaries that limit free paths to 100 nm, at 300 K": {"pure": 21.5, "with_defects": 11.4}, "with boundaries that limit free paths to 1000 nm, at 300 K": {"pure": 47.8, "with_defects": 19.2}}, "below_which_half_of_the_heat_is_carried_by_relaxation_times_at_300_K": {"frequency_THz": {"pure": 2.1}, "free_path_nm": {"pure": 310}}, "mean_scattering_rates_of_phonons_at_300_K_per_ns": {"0.5 THz": {"by_the_defects": 0.026, "by_their_bonds_alone": 0.012, "in_the_pure_crystal": 1.4}, "1 THz": {"by_the_defects": 0.71, "by_their_bonds_alone": 0.27, "in_the_pure_crystal": 3.4}, "1.5 THz": {"by_the_defects": 45, "by_their_bonds_alone": 2.9, "in_the_pure_crystal": 5.1}, "2 THz": {"by_the_defects": 75, "by_their_bonds_alone": 49, "in_the_pure_crystal": 14}, "3 THz": {"by_the_defects": 68, "by_their_bonds_alone": 65, "in_the_pure_crystal": 35}, "4 THz": {"by_the_defects": 75, "by_their_bonds_alone": 55, "in_the_pure_crystal": 43}}}, "lowest_resonance": {"frequency_THz": 1.5}, "the_guest's_neighbours": [{"to": "3 As", "distance_Å": 2.39, "stretching_constant_eV_per_Å2": 3.6}, {"to": "3 Al", "distance_Å": 2.48, "stretching_constant_eV_per_Å2": 2.1}, {"to": "1 As", "distance_Å": 3.19, "stretching_constant_eV_per_Å2": -0.1}], "principal_stiffnesses_against_moving_that_atom_alone_eV_per_Å2": {"Ni": [1.2, 5.4, 5.4]}}}, "agreement": "At 300 K, 1e20 of these defects per cm³ lower the mean conductivity by 63% in r²SCAN, 63% in HSE06 and 59% in PBEsol. So the methods roughly agree on the added resistivity, whose largest value is 1.22 times the smallest. The lowest resonance is at 1.9 THz in r²SCAN, 1.8 THz in HSE06 and 1.5 THz in PBEsol.", "structure": {"host": {"cell_in_Å": {"r²SCAN": {"a": 5.677}, "HSE06": {"a": 5.676}, "PBEsol": {"a": 5.682}}, "sites_in_r²SCAN": [["Al", "4a", 0.0, 0.0, 0.0], ["As", "4c", 0.25, 0.25, 0.25]], "starting_structure": "a measured one from the Crystallography Open Database"}, "the_guest's_place_in_r²SCAN_as_fractions_of_the_cell": [0.587, 0.913, 0.913], "nearby_atoms_in_r²SCAN_in_Å_from_the_guest_with_x_along_a_and_y_in_the_plane_of_a_and_b": [["Ni", 0.0, 0.0, 0.0], ["As", 0.93, -0.93, 1.99], ["As", -1.99, -0.93, -0.93], ["As", 0.93, 1.99, -0.93], ["Al", 2.36, 0.48, 0.48], ["Al", -0.48, 0.48, -2.36], ["Al", -0.48, -2.36, 0.48], ["As", -1.92, 1.92, 1.92], ["Al", -3.36, 0.51, 0.51], ["Al", -0.51, 3.36, 0.51], ["Al", -0.51, 0.51, 3.36], ["As", 0.93, -3.78, -0.93], ["As", 3.78, -0.93, -0.93], ["As", 0.93, -0.93, -3.78], ["Al", 2.33, -2.34, -2.34]]}, "notes": {"on all the methods": ["These values are for this defect alone, spread at random, with no clusters or precipitates. The higher concentrations may be far more than the crystal can dissolve.", "Spin–orbit coupling is left out.", "In r²SCAN, the added resistivity at 1e20 per cm³ changes by 0.98% without the finest mesh of wavevectors, by relaxation times, and by 0.92% if the second neighbours' own force constants come from the strain alone.", "The pure crystal's own force constants and scattering rates were calculated once beforehand, in 100 core-hours, which the runs below leave out."], "on HSE06": ["The guest is held so loosely that it would move by 0.18 Å (root mean square) along its softest direction at 300 K, against 0.09 Å in the pure crystal. Harmonic force constants describe that poorly, so these values are rough."], "on PBEsol": ["The guest is held so loosely that it would move by 0.20 Å (root mean square) along its softest direction at 300 K, against 0.09 Å in the pure crystal. Harmonic force constants describe that poorly, so these values are rough."]}, "run_times": ["r²SCAN relaxation in VASP, 2 runs (65 to 217 atoms): 1,007 to 1,263 s each on 32 vCPUs (AMD EPYC, Intel Xeon).", "r²SCAN relaxation in VASP (65 atoms): 214 s on 16 vCPUs (AMD EPYC).", "r²SCAN force constants in VASP (65 atoms): 1,649 s on 16 vCPUs (AMD EPYC).", "the change in the force constants, and the supercell's stability, 4 runs: 1 to 2 s each on 4 vCPUs (AMD EPYC, Intel Xeon).", "r²SCAN force constants in VASP, 4 runs (217 atoms): 1,302 to 2,589 s each on 32 vCPUs (AMD EPYC).", "the T-matrix, and the Boltzmann equation in phono3py, 3 runs: 257 to 289 s each on 16 vCPUs (AMD EPYC, Intel Xeon).", "the scattering's phase shifts, for any resonances, 3 runs: 64 to 84 s each on 16 vCPUs (AMD EPYC, Intel Xeon).", "HSE06 relaxation in VASP (65 atoms): 963 s on 16 vCPUs (Intel Xeon).", "HSE06 force constants in VASP (65 atoms): 4,511 s on 16 vCPUs (AMD EPYC).", "PBEsol relaxation in VASP (65 atoms): 131 s on 16 vCPUs (AMD EPYC).", "PBEsol force constants in VASP (65 atoms): 409 s on 16 vCPUs (Intel Xeon)."]}